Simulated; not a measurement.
{"formula": "Nb2FeSi3", "space_group": "P6_3/mmc", "property": "orbital make-up of the electronic states", "method": {"name": "r²SCAN, with Löwdin's projections of the states", "program": "our DFT code", "known_error": "In our tests on 61 crystals, our DFT code and VASP agreed within 0.05 eV on a centre and 1 point on a share nine times in ten, but another choice of orbitals often changes a share by 10 to 60% of itself, and typically moves a centre by 0.1 eV, or by 0.3 for an early metal's d and 0.7 for a metal's p."}, "notes": ["Our DFT code projects the states on free atoms' orbitals, made orthogonal by Löwdin's method, and our own script averages over energy, so counts and shares are approximate.", "A shell's centre is the mean energy of the middle 80% of its filled states, over all its element's atoms, and its marks are the means around their 10% and 90% points. Its count includes its share of the bonds, so a formally empty shell has one too.", "Energies are from the Fermi level, and states are counted down to −12 eV, or −17 for Nb 4d and Si 3p. A shell may have gaps between its marks, so its centre is a mean and needn't be a level. Weight in a distant band can pull a mark far out, and the centre too.", "Densities of states are of both spins, and are converged to about 5%, except beside narrow peaks and in dips. Those at the Fermi level are averaged over about 0.1 eV, so beside a steep edge they take in its tail.", "The rest of the states lies in shells that aren't named, such as most elements' outer s, or in no orbital, as between the atoms. Most metals' empty p shells aren't projected on, so their neighbours' counts and shares take in part of that weight.", "The remaining notes are on the crystal's structure and ground state.", "r²SCAN puts the magnetic metals Cr, Fe and Co too low in energy beside many of their compounds, so one that has been made can seem unstable, most of all where that element is among its competing phases."], "structure": {"cell": {"a": 4.929, "c": 7.488}, "sites": [["Nb", "4f", "1/3", "2/3", 0.0678], ["Fe", "2a", 0, 0, 0], ["Si", "6h", 0.8328, 0.6656, 0.25]], "relaxed_in": "r²SCAN", "starting_structure": "a calculated one from the Open Quantum Materials Database"}, "values": {"filled_shells": {"Nb 4d": {"electrons_per_atom": 4.5, "centre_eV": -2.83, "lower_mark_eV": -6.9, "upper_mark_eV": -0.7}, "Fe 3d": {"electrons_per_atom": 7.1, "centre_eV": -2.01, "lower_mark_eV": -4.4, "upper_mark_eV": -0.6}, "Si 3p": {"electrons_per_atom": 2.8, "centre_eV": -5.25, "lower_mark_eV": -10.1, "upper_mark_eV": -2.0}}, "states_at_the_fermi_level_per_eV_per_atom": 0.34, "mean_states_per_eV_per_atom_in_ranges_from_the_fermi_level": {"−1.5 to 0 eV": 0.63, "−0.3 to 0 eV": 0.46, "0 to 0.3 eV": 0.27, "0 to 1.5 eV": 0.42}, "shares_at_the_fermi_level_percent": {"Nb 4d": 48, "Fe 3d": 35, "Si 3p": 10, "the rest": 8}, "states_at_the_fermi_level_per_eV_per_atom_of_its_element": {"Nb 4d": 0.49, "Fe 3d": 0.7, "Si 3p": 0.066}}, "ground_state": {"method": "r²SCAN", "program": "our DFT code", "energy_above_hull_meV_per_atom": 27, "magnetic_order": "none"}, "notes_on_the_results": {"notes": ["Within 1.5 eV of the Fermi level the density of states, per eV and atom and averaged over about 0.1 eV, is highest (1.20) at the lower end of that range. Within 1.5 eV of the Fermi level it is lowest (0.24) at +0.15 eV."]}, "run_times": {"this_property": ["Our DFT code, r²SCAN single point with density of states (12 atoms, 320 k-points, 2,025-point k-mesh for the density of states): 12 s on 16 vCPUs (AMD EPYC)."]}}